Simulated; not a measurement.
{"reaction": "Sn(OEt)2 → Sn(OH)(OEt) + C2H4", "what": "Loss of an alkene from OEt in diethoxotin, in the gas", "ligands": {"OEt": "ethoxo", "OH": "hydroxo"}, "about": "Each species is calculated as one uncharged molecule in vacuum, in its lowest form found, whatever its form in a real solid, liquid or vapour. Molecules are chosen to fill series, and some have never been made.", "series": ["Loss of an alkene from OEt in M(OEt)2, in the gas", "Loss of an alkene from X in SnX2, in the gas"], "method": {"program": "The DFT code, in Gaussian basis sets, with all electrons and scalar relativity (X2C).", "structures": "Shapes, conformers and spins were searched with the learned potential OrbMol-v2. The lowest few of each spin were then relaxed in PBE0-D3(BJ), which also gave the harmonic vibrations. That used x2c-TZVPPall on C and H, and the energies' basis on other atoms.", "energies": "Single points on those structures, each with a search for lower electronic states, in x2c-TZVPPall (quadruple zeta from K on) with added diffuse functions, and with no counterpoise correction. Open shells are unrestricted, and so is a singlet where that lowers it. Each species has the spin that is lowest in ωB97M-V, which is the main method. ωB97M(2) is a double hybrid.", "CCSD(T)": "On restricted Hartree–Fock orbitals, in x2c-TZVPPall, plus MP2's change on going to x2c-QZVPPall with added diffuse functions. Hf to Hg instead have cc-pwCVTZ-PP and cc-pwCVQZ-PP, with core potentials. The valence is correlated, with any shells just under it, and the rest is frozen. It isn't extrapolated to a complete basis.", "thermal_terms": "An ideal gas at 1 bar, of rigid rotors with PBE0-D3(BJ)'s unscaled harmonic vibrations. The entropy of modes under about 100 cm⁻¹ is damped by Grimme's formula. Only one conformer counts, so entropies and free energies of floppy molecules are rough. All the methods share these terms, and the spin–orbit shift.", "charges_and_bond_orders": "Intrinsic charges and spin populations come from the DFT code's own form of intrinsic atomic orbitals, and bond orders are Wiberg–Mayer indices in similar orbitals.", "spin_orbit_coupling": "Its shift is that of self-consistent two-component PBE0, in a triple-zeta basis with spin–orbit core potentials on heavy atoms. A light degenerate radical has its first-order lowering instead, and a free F, Cl or Br atom has its hydride's shift plus that lowering (an atom's from the DFT code's built-in PBE atom)."}, "check_against_measurements": "This kind of step is unchecked, as the check had no such case. On 16 measured enthalpies of reductive elimination (of H2, CH4, SiH4 or a halogen, mostly from groups 13 and 14), ωB97M-V is off by a mean of 11 kJ/mol (3.7%), and passes the marks that were set beforehand.", "check_of_the_search": "Of 139 random reactions that were searched again, with 2.5 times the effort and other random starts, 0 of 263 species and 2 of 32 saddles came out over 4 kJ/mol lower. The largest fall in a barrier was 41 kJ/mol (13%). The reaction enthalpies moved by a mean of 0.1 kJ/mol (0.04%). That leaves out 1 whose repeat hadn't ended.", "products_less_reactants": {"enthalpy_at_298_K_kJ_per_mol": {"ωB97M-V": 53.1, "PBE0-D3(BJ)": 66.2, "r²SCAN-D4": 60.4, "ωB97M(2)": 55.5, "CCSD(T)": 50.4}, "agreement": "The 5 values agree on its sign. They span 16 kJ/mol, or 30% of ωB97M-V's.", "its_parts_kJ_per_mol": {"ωB97M-V electronic energy": 65.0, "spin–orbit shift": 0.0, "PBE0-D3(BJ) zero-point energy": -14.8, "heating to 298 K": 2.9}, "PBE0-D3(BJ)_entropy_at_298_K_J_per_mol_K": 160, "ωB97M-V_Gibbs_energy_at_1_bar_kJ_per_mol": {"298 K": 5, "500 K": -29, "700 K": -64}, "D3(BJ)_dispersion's_part_of_PBE0's_value_kJ_per_mol": 9.6}, "barrier": {"path": "One step, in the reactant's spin, in which a hydrogen moves from the alkyl group's second carbon to the ligand's donor atom, whose bond to that group breaks. No other mechanism was searched, and one may be faster.", "search": "It's the lowest found in 40 tries with the learned potential OrbMol-v2, refined in PBE0-D3(BJ). Only the potential's own saddle, which lies close by, was followed downhill to both sides.", "check_against_measurements": "This kind of step is unchecked, as the check had no such case. A check on 9 measured activation energies (of β-hydride elimination from alkyls of B, Al and Ga, and of the decay of SiH4, Si2H6 and GeH4) missed its marks, as only 5 gave a saddle in PBE0. With ωB97M-V added for such saddles, 9 of the same cases give one, and ωB97M-V is off by a mean of 10 kJ/mol (6.3%), and most on Si2H6, whose saddle lies under its products. Its changes between like molecules are 83% off, and too few are clear for a verdict.", "from_the_separate_reactants_to_the_saddle_without_tunnelling": {"enthalpy_at_298_K_kJ_per_mol": {"ωB97M-V": 259.2, "PBE0-D3(BJ)": 253.7, "r²SCAN-D4": 242.8, "ωB97M(2)": 259.8, "CCSD(T)": 260.8}, "agreement": "The 5 values agree on its sign. They span 18 kJ/mol, or 7% of ωB97M-V's.", "its_parts_kJ_per_mol": {"ωB97M-V electronic energy": 280.5, "spin–orbit shift": -0.1, "PBE0-D3(BJ) zero-point energy": -21.7, "heating to 298 K": 0.4}, "PBE0-D3(BJ)_entropy_at_298_K_J_per_mol_K": 2, "ωB97M-V_Gibbs_energy_at_1_bar_kJ_per_mol": {"298 K": 258, "500 K": 258, "700 K": 256}, "D3(BJ)_dispersion's_part_of_PBE0's_value_kJ_per_mol": -1.6}, "saddle_in_PBE0-D3(BJ)": {"imaginary_wavenumber_cm⁻¹": 1824, "breaking": [{"bond": "C–H", "length_Å": 1.453, "order": 0.37}, {"bond": "O–C", "length_Å": 1.793, "order": 0.54}], "forming": [{"bond": "O–H", "length_Å": 1.21, "order": 0.43}], "moving_hydrogen's_intrinsic_charge_e": 0.34, "centre's_intrinsic_charge_e": 0.93, "atoms_Å": "Sn 0.000 0.000 0.000; C 2.283 -0.819 -2.955; C 2.425 -1.135 -1.482; O 1.173 -1.327 -0.872; H 1.737 0.117 -3.098; H 1.733 -1.613 -3.464; H 3.263 -0.719 -3.428; H 2.988 -0.336 -0.984; H 3.001 -2.059 -1.356; C 2.139 3.758 -0.528; C 2.603 2.465 -0.868; O 1.177 1.620 -0.186; H 1.128 2.823 -0.068; H 2.605 4.267 0.307; H 1.758 4.392 -1.320; H 3.377 1.990 -0.277; H 2.546 2.112 -1.892"}}, "rates": {"method": "Transition-state theory for this one path, with no tunnelling or recrossing. It's capped where the step or its reverse would outrun the collisions of hard spheres 5 Å across. It's the forward rate alone, in the high-pressure limit, so a small molecule at a reactor's pressure can be far slower, and a surface far faster. The rates aren't checked against measurements, and an error of 10 kJ/mol changes one 8-fold at 300 °C. The methods share their entropies, whose error can be tenfold too, and isn't in the spread.", "200 °C": {"log10_of_the_rate_per_s": {"ωB97M-V": -15.5, "PBE0-D3(BJ)": -14.9, "r²SCAN-D4": -13.6, "ωB97M(2)": -15.5, "CCSD(T)": -15.6}, "spread_across_methods_in_powers_of_ten": 2.0, "in_ωB97M-V": {"set_by": "the saddle", "ΔH_kJ_per_mol": 260, "log10_of_the_prefactor_of_exp(−ΔH/RT)_per_s": 13.3}}, "300 °C": {"log10_of_the_rate_per_s": {"ωB97M-V": -10.3, "PBE0-D3(BJ)": -9.8, "r²SCAN-D4": -8.9, "ωB97M(2)": -10.4, "CCSD(T)": -10.5}, "spread_across_methods_in_powers_of_ten": 1.6, "in_ωB97M-V": {"set_by": "the saddle", "ΔH_kJ_per_mol": 261, "log10_of_the_prefactor_of_exp(−ΔH/RT)_per_s": 13.4}}, "400 °C": {"log10_of_the_rate_per_s": {"ωB97M-V": -6.7, "PBE0-D3(BJ)": -6.3, "r²SCAN-D4": -5.5, "ωB97M(2)": -6.8, "CCSD(T)": -6.9}, "spread_across_methods_in_powers_of_ten": 1.4, "in_ωB97M-V": {"set_by": "the saddle", "ΔH_kJ_per_mol": 261, "log10_of_the_prefactor_of_exp(−ΔH/RT)_per_s": 13.5}}}, "species": [{"species": "Sn(OEt)2", "name": "diethoxotin", "formula": "C4H10O2Sn", "spin": "singlet", "spins_tried": ["singlet", "triplet"], "starts_relaxed": {"by the learned potential": 38, "by DFT, until clearly higher": 6}, "in_PBE0-D3(BJ)": {"bonds_to_the_centre": [{"ligand": "OEt", "count": 1, "distances_Å": {"Sn–O": 1.966}, "bond_order": 0.88, "relaxed_force_constant_N_per_m": 305, "ligand's_intrinsic_charge_e": -0.46}, {"ligand": "OEt", "count": 1, "distances_Å": {"Sn–O": 1.987}, "bond_order": 0.81, "relaxed_force_constant_N_per_m": 282, "ligand's_intrinsic_charge_e": -0.49}], "angles_degrees": {"O–Sn–O": [94]}, "centre's_charge_e": {"intrinsic": 0.95, "Bader": 1.3}, "dipole_moment_D": 1.72, "highest_filled_level_eV": -7.21, "orbital_gap_eV": 5.26, "zero_point_energy_kJ_per_mol": 366.4, "entropy_at_298_K_J_per_mol_K": 428, "strongest_harmonic_infrared_bands_[cm⁻¹,km/mol]": [[538, 94], [1097, 153], [1129, 180], [1142, 144], [3021, 116]], "atoms_Å": "Sn 0.000 0.000 0.000; C 3.244 -1.552 -1.039; C 1.962 -1.413 -1.831; O 0.826 -1.480 -0.996; H 3.239 -2.476 -0.460; H 3.360 -0.708 -0.355; H 4.109 -1.567 -1.707; H 1.880 -2.230 -2.556; H 1.980 -0.472 -2.391; C 2.509 3.099 0.440; C 1.256 2.723 -0.320; O 1.275 1.365 -0.677; H 3.394 2.866 -0.154; H 2.518 4.167 0.672; H 2.574 2.543 1.378; H 1.185 3.324 -1.235; H 0.371 2.976 0.286"}}, {"species": "Sn(OH)(OEt)", "name": "ethoxo(hydroxo)tin", "formula": "C2H6O2Sn", "spin": "singlet", "spins_tried": ["singlet", "triplet"], "starts_relaxed": {"by the learned potential": 38, "by DFT, until clearly higher": 4}, "in_PBE0-D3(BJ)": {"bonds_to_the_centre": [{"ligand": "OH", "count": 1, "distances_Å": {"Sn–O": 1.97}, "bond_order": 0.88, "relaxed_force_constant_N_per_m": 312, "ligand's_intrinsic_charge_e": -0.49}, {"ligand": "OEt", "count": 1, "distances_Å": {"Sn–O": 1.985}, "bond_order": 0.82, "relaxed_force_constant_N_per_m": 290, "ligand's_intrinsic_charge_e": -0.49}], "angles_degrees": {"O–Sn–O": [92]}, "centre's_charge_e": {"intrinsic": 0.98, "Bader": 1.31}, "dipole_moment_D": 2.19, "highest_filled_level_eV": -7.31, "orbital_gap_eV": 5.3, "zero_point_energy_kJ_per_mol": 217.4, "entropy_at_298_K_J_per_mol_K": 369, "strongest_harmonic_infrared_bands_[cm⁻¹,km/mol]": [[441, 105], [562, 87], [612, 116], [776, 78], [1138, 179]], "atoms_Å": "Sn 0.000 0.000 0.000; O -0.828 -1.549 -0.893; H -1.685 -1.332 -1.271; C -1.640 3.403 -1.343; C -1.631 2.540 -0.100; O -1.538 1.177 -0.432; H -1.763 4.457 -1.082; H -0.705 3.293 -1.896; H -2.459 3.111 -2.001; H -0.807 2.856 0.560; H -2.558 2.697 0.465"}}, {"species": "C2H4", "name": "ethylene", "formula": "C2H4", "smiles": "C=C", "spin": "singlet"}], "run_times": ["search over shapes, conformers and spins, with the learned potential OrbMol-v2, 3 runs (6 to 17 atoms): 14 to 129 s each on 4 vCPUs (AMD EPYC).", "PBE0-D3(BJ) relaxations and vibrations, in the DFT code (17 atoms): 427 s on 8 vCPUs (AMD EPYC).", "single points in four functionals, with PBE0's charges and bond orders, in the DFT code, 2 runs (17 atoms): 129 to 134 s each on 8 vCPUs (AMD EPYC).", "PBE0-D3(BJ) relaxations and vibrations, in the DFT code, 2 runs (6 to 11 atoms): 10 to 277 s each on 4 vCPUs (AMD EPYC).", "single points in four functionals, with PBE0's charges and bond orders, in the DFT code, 2 runs (6 to 11 atoms): 17 to 104 s each on 4 vCPUs (AMD EPYC).", "PBE0 single points without and with spin–orbit coupling, in the DFT code, 4 runs (6 to 17 atoms): 3 to 17 s each on 4 vCPUs (AMD EPYC).", "CCSD(T) in a triple-zeta basis, and MP2 in a quadruple-zeta one, in the DFT code, 3 runs (11 to 17 atoms): 50 to 327 s each on 16 vCPUs (AMD EPYC).", "CCSD(T) in a triple-zeta basis, and MP2 in a quadruple-zeta one, in the DFT code (6 atoms): 5 s on 4 vCPUs (AMD EPYC).", "search for the saddle point, with the learned potential OrbMol-v2 (17 atoms): 365 s on 4 vCPUs (AMD EPYC).", "PBE0-D3(BJ) saddle search and vibrations, in the DFT code (17 atoms): 169 s on 8 vCPUs (AMD EPYC)."]}